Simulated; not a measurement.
{"formula": "Ni7Ga2Ge2", "space_group": "P-6m2", "property": "optical response and colour of a metal", "method": {"name": "r²SCAN", "program": "dft", "known_error": "In our tests on 21 metals, its reflectance near 633 nm missed the measured one by 4 percentage points in the median, but by 19 to 28 in copper, TiN and AuAl₂, and in an earlier test by 38 in VN."}, "notes": ["The spectrum is that of independent particles, without local fields or spin–orbit coupling. The free electrons' damping isn't calculated, but taken as 0.1 eV. The transitions between bands are smeared by 0.1 eV, and their lifetimes, which would smooth peaks and dips, are left out.", "A reflectance is a flat surface's at normal incidence, and the colour is that of its mirror reflection in daylight. They and ε are means over polarisations. The film is free-standing and has that mean ε, and the sunlight is AM1.5G. The sphere is far smaller than the wavelength, and a value for a range is a mean over photon energy.", "The lowest plasmon is taken as the first energy at which ε₁ rises through zero with an ε₂ under 2, or under 5 if that zero is sharp. The strongest peak of energy loss can lie far higher. Over 8 eV ε₁ often grazes zero, so the plasmon can be many eV wide, and another zero could have counted. Its energy hasn't been tested against measurement."], "structure": {"cell": {"a": 3.945, "c": 9.868}, "sites": [["Ni", "1a", 0, 0, 0], ["Ni", "2h", "1/3", "2/3", 0.1256], ["Ni", "2h", "1/3", "2/3", 0.3757], ["Ni", "2i", "2/3", "1/3", 0.2528], ["Ga", "1e", "2/3", "1/3", 0], ["Ga", "1f", "2/3", "1/3", 0.5], ["Ge", "2g", 0, 0, 0.259]], "relaxed_in": "r²SCAN", "starting_structure": "a calculated one from the Materials Project"}, "values": {"unscreened_plasma_energy_of_free_electrons_eV": 4.85, "least_unscreened_plasma_energy_over_polarisations_eV": 2.22, "polarisation_of_plasmon_and_onset": "across c", "lowest_plasmon_eV": 16.78, "interband_onset_eV": null, "reflectance_percent": {"450 nm": 39, "550 nm": 50, "633 nm": 56, "650 nm": 57}, "permittivity_at_633_nm": {"ε1": -4.9, "ε2": 13}, "interband_ε2": {"0.5 eV": 62, "0.75 eV": 51, "1 eV": 33, "1.25 eV": 29, "1.5 eV": 21, "2 eV": 12, "3 eV": 9.3, "5 eV": 10}, "plasmonic_quality_−ε1/ε2_at_633_nm": 0.39, "colour_CIELAB": {"L*": 76, "a*": 2, "b*": 11, "C*": 11}, "sunlight_absorbed_by_an_opaque_piece_percent": 39, "daylight_through_a_10_nm_film_percent": 38, "width_of_hyperbolic_range_eV": 0.0, "absorption_of_a_small_sphere_in_water_um2_per_um3": {"400 to 700 nm": 22, "700 to 1350 nm": 5.1}, "mean_interband_ε2_from_800_to_2500_nm": 37}, "ground_state": {"method": "r²SCAN", "program": "dft", "energy_above_hull_meV_per_atom": 50, "magnetic_order": "none"}, "notes_on_the_results": {"notes": ["The free electrons' plasma energy is 4.85 eV (5.7 across c and 2.2 along c). The plasmon is given for light polarised across c, where the crystal conducts best. That polarisation's ε₁ first rises through zero at 2.63 eV, but with an ε₂ of 8.4 that is too damped to count as a plasmon. The lowest zero that is sharp, or has little loss, is the plasmon at 16.78 eV.", "Up to 8 eV, the mean ε₂ of the transitions between bands has a local peak of 12 at 4.8 eV. For light polarised across c, the ε₂ of the transitions between bands is already over 1 at 0.3 eV, the lowest energy that is looked at, so no onset is given. A clear window, in which it stays under 1 just above the plasmon, is looked for only where the plasmon lies under 5 eV.", "At 633 nm, depending on the polarisation, it reflects 57% across c and 53% along c, a contrast of 3 points by the unrounded values.", "The absorption of a small sphere of it in water has no strong, clear peak between 0.5 and 5 eV, but rises to 45 μm² per μm³ by 5 eV. The sphere's plasmon needs ε₁ near −3.5 and a small ε₂.", "From 4.81 eV to 5.61 eV, ε₁ is negative for one polarisation and positive for another, and that is the widest of several such stretches. But to count as hyperbolic it has to be larger in size than ε₂ in both, and no such range is 0.05 eV wide. Within that stretch it comes nearest at 5.18 eV, where ε is −0.91 + 9.4i across c and 1.2 + 11i along c."]}, "run_times": {"this_property": ["r²SCAN single point with independent-particle optics (11 atoms, 605 k-points, 171 bands, k·p interpolation between the k-points): 3.0 min on 4 vCPUs (Intel Xeon)."]}}